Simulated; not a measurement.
{"material": "A free film of polar orthorhombic (Pca2₁) Hf0.5Zr0.5O2 with (001) faces, 6 layers of cations thick, at its crystal's own lattice, with 1 × (O replaced by NH) on each face of the cell", "series": ["A free film of polar orthorhombic (Pca2₁) Hf0.5Zr0.5O2 with (001) faces, 6 layers of cations thick, at its crystal's own lattice, with both faces ended alike. What changes is the ending.", "A free film of a compound in the phase polar orthorhombic (Pca2₁) with (001) faces, 6 layers of cations thick, at its crystal's own lattice, with 1 × (O replaced by NH) on each face of the cell. What changes is the compound.", "A free film of Hf0.5Zr0.5O2 with faces that come from the fluorite cube's {100}, 6 layers of cations thick, at its crystal's own lattice, with 1 × (O replaced by NH) on each face of the cell. What changes is the phase and its face.", "A free film of polar orthorhombic (Pca2₁) Hf0.5Zr0.5O2 with (001) faces, 6 layers of cations thick, at its crystal's own lattice, with n × (O replaced by NH) on each face of the cell. What changes is the number n."], "method": "Plane-wave PAW DFT in VASP 6.6.1, with static nuclei and a 600 eV cutoff, on a neutral periodic film of Zr6Hf6O22N2H2 with 14 Å of vacuum and a dipole correction. It was cut from the crystal's r²SCAN+rVV10 structure (indexed on a cell of 5.249, 5.038 and 5.061 Å at 90.0°, 90.0° and 90.0°), with a face of 5.038 × 5.249 Å at 90.0°. Hf and Zr fill alternate planes, which cross the film. Energies are on a 2×2 k-mesh that is shifted off Γ. Levels are on a 2×2 one with Γ, which can miss a band's edge, and so are HSE06's energies, as differences from r²SCAN+rVV10's. One-shot HSE06 is HSE06's energy and levels on r²SCAN+rVV10's orbitals, without self-consistency. There is no vibrational energy, substrate or electrode. The learned potential PET-MAD, with an electrostatic term of ours, relaxed 938 arrangements of a face on 1 cut of the crystal, with the inside held, and then 69 whole films. It also relaxed 1 start made from the forms that like films take at another thickness or strain, in a smaller cell or in a like compound, or from its own with Hf and Zr exchanged. With steps from PET-MAD, r²SCAN+rVV10 relaxed 4 structures, and this is the lowest. The others ended +0.08, +0.15 and +1.37 eV from it. One that only DFT keeps may have little or no barrier against leaving its phase. No larger cell was searched, and no other phase unless this film or a like one fell into it. Every atom was free, with no symmetry. The other functionals' values are single points on that structure and on its crystal's. By our own marks, a film keeps its phase if at most a twentieth of its middle layers' bonds break, as few are new, and as vectors they lie within 0.35 Å of the crystal's on average. A bond that moves by over 1.2 Å counts as broken.", "known_errors": ["We have no measured energy for this sort of ending.", "The crystals' ionisation energies in HSE06, one-shot or self-consistent, against 9 from photoemission on oxides and GaN: 7% off on average (our mark is 10%), and 3 are too large in size; the changes between them are 71% off (mark 50%), and 24 of 27 go the right way. This missed our marks.", "A search with twice the effort, from another seed, found a lower form, by over 0.02 J/m², in 3 of 34 films with an ending or moved ions that keep their phase. The largest gain was 0.09 J/m², or 8% of their mean surface energy.", "The records give the forms so found, but a film with no such start may have missed as much.", "With hydrogen on the faces, the levels depend on which of several nearly tied arrangements is lowest. In 33 of our first 94 watered films with several forms, those within 0.1 eV of each other differed by over 0.5 eV in the vacuum's step, and by up to 1.9 eV, or 30% of an ionisation energy.", "In PBEsol, Quantum ESPRESSO's energies for each area differ from VASP's by 1.1% on average, in 82 of our bare films.", "On average over the 306 of our bare Hf0.5Zr0.5O2 films that had both, one-shot HSE06 differs from self-consistent HSE06 by 0.2% in the energy for each area, +0.05 eV (+0.6%) in the ionisation energy and +0.13 eV (+2.4%) in the gap."], "doubts": ["Some of these results are doubtful; see the notes after them."], "thickness_at_the_crystal's_density_nm": 1.52, "r²SCAN+rVV10_phase": "Of the 42 bonds that its middle has as cut, it has broken 16, and it has made 6 new. As vectors they lie 1.08 Å from the crystal's. The coordination there is 6.6. So it has left its phase, as it was cut. Of the compound's crystals that we calculated, each turned and strained to fit, the nearest to its middle is monoclinic (P2₁/c), with the atoms a root-mean-square 0.10 Å off, and the next is non-polar orthorhombic (Pbcn), at 0.36 Å.", "energies": {"about": "The film's energy over that of its crystal and the gases, for the area of its two faces, so it's their mean. The cell takes up 2 NH3 and gives off 2 H2O, as free molecules at 0 K.", "excess_energy_J_per_m2": {"r²SCAN+rVV10": 2.466, "r²SCAN": 2.179, "PBEsol": 2.071, "LDA": 2.382, "one-shot HSE06": 1.976, "HSE06": 1.974, "spread_as_percent_of_the_main_value": 20}, "the_compound's_usual_phase": "monoclinic (P2₁/c)", "the_film's_energy_over_that_phase's_crystal_and_the_gases_meV_per_cation": {"r²SCAN+rVV10": 717.6, "r²SCAN": 654.8, "PBEsol": 625.6, "LDA": 699.2, "one-shot HSE06": 610.4, "HSE06": 610.1}, "its_own_crystal's_part_of_that_meV_per_cation": {"r²SCAN+rVV10": 39.3, "r²SCAN": 55.3, "PBEsol": 55.8, "LDA": 43.9, "one-shot HSE06": 66.7, "HSE06": 67.1}, "coverage": "3.78 × (O replaced by NH) per nm²", "energy_of_the_change_from_the_bare_film_eV": {"for": "each (O replaced by NH)", "r²SCAN+rVV10": 1.133, "r²SCAN": 1.165, "PBEsol": 1.084, "LDA": 1.075, "one-shot HSE06": 1.097, "HSE06": 1.097, "methods_agree_on_the_sign": "yes"}}, "r²SCAN+rVV10_stress": {"about": "The film's stress beyond its crystal's, as the mean of its two faces. It's positive where a face would shrink, and x is along the cell's first axis.", "excess_stress_N_per_m": {"xx": 0.2, "yy": 4.45, "xy": -4.82}}, "r²SCAN+rVV10_polarisation": {"the_crystal's_bound_charge_by_formal_charges": "0.91 e on each face of the cell (55 μC/cm²), positive on the bottom"}, "levels_eV": {"the_top's_vacuum_over_the_bottom's": {"r²SCAN+rVV10": -0.32, "r²SCAN": -0.32, "PBEsol": -0.3, "LDA": -0.31, "HSE06": -0.33}, "about_the_edges": "Against the vacuum beside each face. The film's own edges are its last filled and first empty levels, wherever in the film they lie.", "the_film's_own_edges": {"r²SCAN+rVV10": {"top": {"ionisation_energy": 5.48, "electron_affinity": 2.24}, "bottom": {"ionisation_energy": 5.8, "electron_affinity": 2.56}, "gap": 3.24}, "one-shot HSE06": {"top": {"ionisation_energy": 6.03, "electron_affinity": 1.82}, "bottom": {"ionisation_energy": 6.35, "electron_affinity": 2.14}, "gap": 4.21}, "HSE06": {"top": {"ionisation_energy": 5.99, "electron_affinity": 1.87}, "bottom": {"ionisation_energy": 6.32, "electron_affinity": 2.2}, "gap": 4.12}}}, "r²SCAN+rVV10_structure": {"about": "Coordinations are Hoppe's effective ones, with their weighted bond lengths. An anion's charge is Bader's, with its hydrogens'. A face's anions are those down to 1.2 Å under its outer layer of cations.", "space_group_within_0.05_A": "P1", "its_cut_leaves_two_like_faces": false, "the_crystal": {"coordination": 6.8, "bond_A": 2.139, "bader_charge_e": 2.67, "anions": ["4 O on 3 cations at 2.11 Å, -1.33 e", "4 O on 4 cations at 2.18 Å, -1.34 e"]}, "layers_of_cations_from_the_top": {"coordination": [5.0, 6.4, 6.6, 6.6, 6.4, 5.0], "bond_A": [2.081, 2.123, 2.128, 2.128, 2.121, 2.083], "bader_charge_e": [2.56, 2.66, 2.66, 2.66, 2.66, 2.55]}, "spacings_between_them_A": [2.623, 2.645, 2.627, 2.649, 2.635], "their_changes_from_the_crystal's_percent": [3.6, 4.6, 3.8, 4.7, 4.1], "each_face's_anions_and_any_foreign_ones_inside": {"top": ["1 NH on 2 cations at 2.12 Å, -1.17 e", "1 O on 2 cations at 2.03 Å, -1.29 e", "1 O on 3 cations at 2.05 Å, -1.28 e", "1 O on 4 cations at 2.23 Å, -1.37 e"], "bottom": ["1 NH on 2 cations at 2.15 Å, -1.20 e", "1 O on 2 cations at 2.01 Å, -1.26 e", "1 O on 3 cations at 2.05 Å, -1.28 e", "1 O on 4 cations at 2.24 Å, -1.38 e"]}, "cell_A": [[5.038, 0.0, 0.0], [-0.002, 5.249, 0.0], [0.0, 0.0, 31.2]], "fractional_positions": {"H": "0.7638 0.7787 0.7757; 0.5720 0.6522 0.2243", "N": "0.7818 0.7674 0.7432; 0.6219 0.6859 0.2556", "O": "0.3337 0.2771 0.7288; 0.2643 0.7789 0.6849; 0.8679 0.2273 0.6723; 0.7907 0.7203 0.6581; 0.4062 0.1626 0.6399; 0.3162 0.6665 0.6030; 0.9494 0.2296 0.5849; 0.8562 0.7496 0.5745; 0.4942 0.3130 0.5542; 0.3940 0.8160 0.5194; 0.0305 0.2434 0.4996; 0.9347 0.7345 0.4901; 0.5708 0.1633 0.4703; 0.4734 0.6687 0.4349; 0.1084 0.2295 0.4155; 0.0161 0.7492 0.4046; 0.6485 0.3103 0.3865; 0.5613 0.8124 0.3479; 0.1783 0.2579 0.3328; 0.0950 0.7505 0.3169; 0.7096 0.1943 0.3037; 0.1859 0.1997 0.2496", "Zr": "0.0350 0.5176 0.7101; 0.6393 0.4409 0.6159; 0.1614 0.5329 0.5432; 0.8039 0.4450 0.4464; 0.3271 0.5390 0.3737; 0.9514 0.4485 0.2788", "Hf": "0.5616 0.0108 0.7014; 0.0779 0.9412 0.6275; 0.7262 0.0307 0.5306; 0.2386 0.9483 0.4590; 0.8870 0.0362 0.3619; 0.4041 0.9679 0.2879"}}, "notes_on_the_results": {"doubts": ["This film has left the phase that it was cut from, so its values are those of what it became, and its energy for each area isn't that phase's surface energy. ", "The bare film leaves this phase, so the energy of the change from it includes that, and is only rough. "]}, "run_times": ["a crystal's r²SCAN+rVV10 relaxation in VASP, with steps from PET-MAD, 6 runs (12 to 24 atoms): 219 to 776 s each on 16 vCPUs (AMD EPYC, Intel Xeon).", "a search of the faces with the learned potential PET-MAD, 5 runs (36 to 38 atoms): 232 to 459 s each on 16 vCPUs (AMD EPYC, Intel Xeon).", "a film's r²SCAN+rVV10 relaxation in VASP, with steps from PET-MAD, 15 runs (36 to 38 atoms): 438 to 4,136 s each on 16 vCPUs (AMD EPYC, Intel Xeon).", "relaxations with the learned potential PET-MAD, 4 runs (36 to 38 atoms): 44 to 91 s each on 8 vCPUs (AMD EPYC).", "a film's single points in VASP, in r²SCAN+rVV10, r²SCAN, PBEsol and the LDA, with Bader's charges by critic2, 2 runs (36 to 38 atoms): 436 to 469 s each on 16 vCPUs (Intel Xeon).", "a film's one-shot HSE06 single point in VASP, after one in r²SCAN+rVV10, 2 runs (36 to 38 atoms): 390 to 429 s each on 16 vCPUs (AMD EPYC, Intel Xeon).", "a film's HSE06 single point in VASP, after one in r²SCAN+rVV10, 2 runs (36 to 38 atoms): 1,824 to 2,094 s each on 32 vCPUs (AMD EPYC).", "a crystal's single points in VASP, in r²SCAN+rVV10, r²SCAN, PBEsol and the LDA, with Bader's charges by critic2 (12 atoms): 192 s on 8 vCPUs (AMD EPYC).", "a crystal's one-shot HSE06 single point in VASP, after one in r²SCAN+rVV10, 3 runs (12 atoms): 125 to 210 s each on 8 vCPUs (AMD EPYC).", "a crystal's HSE06 single point in VASP, after one in r²SCAN+rVV10 (12 atoms): 576 s on 16 vCPUs (Intel Xeon).", "a crystal's single points in VASP, in r²SCAN+rVV10, r²SCAN, PBEsol and the LDA, with Bader's charges by critic2, 2 runs (12 atoms): 215 to 322 s each on 16 vCPUs (AMD EPYC).", "a crystal's HSE06 single point in VASP, after one in r²SCAN+rVV10, 2 runs (12 atoms): 929 to 1,308 s each on 32 vCPUs (AMD EPYC).", "a molecule's r²SCAN+rVV10 relaxation in VASP, and its single points in the other functionals, 2 runs (3 to 4 atoms): 344 to 457 s each on 16 vCPUs (AMD EPYC, Intel Xeon)."]}